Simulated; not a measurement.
{"title": "HF breaking the last Si–Si back bond of (*Si)SiH₂(OH), on Si(111), with one H on each top Si atom", "sort": "cleavage of the last back bond", "process": "chemical etching, by neutral molecules or atoms in a vacuum, with no ions, light or solvent", "equation": "(*Si)SiH₂(OH) + HF(g) → *SiH + SiH₂F(OH)(g)", "notation": "A star marks an atom that is bound to the rest of the solid, a dot a dangling bond, and (g) one molecule or atom in the gas.", "surface": "Si(111), with one H on each top Si atom. In place of one H, a further Si atom with H, H and OH was bound to the surface.", "molecules": ["HF, hydrogen fluoride"], "series": [{"series": "A molecule breaks one of a surface atom's bonds (the proton's relay: none; the surface: Si(111), with one H on each top Si atom; the site: 1; the bond: to *Si (a back bond); the atom's end groups: H₂(OH); the atom's bonds to the solid: 1; the added atom: Si)", "what_changes": "the etchant", "here": "HF"}, {"series": "A molecule breaks one of a surface atom's bonds (the etchant: HF; the surface: Si(111), with one H on each top Si atom; the site: 1; the bond: to *Si (a back bond); the atom's end groups: H₂(OH); the atom's bonds to the solid: 1; the added atom: Si)", "what_changes": "the proton's relay", "here": "none"}, {"series": "A molecule breaks one of a surface atom's bonds (the etchant: HF; the proton's relay: none; the surface: Si(111), with one H on each top Si atom; the site: 1; the bond: to *Si (a back bond); the atom's bonds to the solid: 1; the added atom: Si)", "what_changes": "the atom's end groups", "here": "H₂(OH)"}], "method": {"slab": "The slab was cut from the bulk crystal, with 3 bilayers and an H-capped back. The lowest bilayer and its H are held. For this record DFT relaxed all but the 27 held atoms of the slab's 76 (Si₅₅H₂₀O), in a periodic cell of 11.53 by 11.53 Å at 120° (1.15 nm²) that is 27.5 Å high.", "dft": "Plane-wave PAW DFT, with a cutoff of 570 eV (around which the plane waves fade out), a 2×2 mesh of k-points shifted from Γ by 0.5 and 0.5 of a step, Gaussian smearing of 0.01 eV and a dipole correction. Each gas is one molecule in a box, at the same cutoff. Structures were converged on r²SCAN+rVV10's own forces, to 0.03 eV/Å unless a doubt says otherwise, by our optimiser, in which a learned potential only chooses the next point. Each energy is then a single point with a search for lower electronic states, magnetic ones included. The values in HSE06-D3(BJ), rev-vdW-DF2, RPBE and ωB97M-V are such single points on r²SCAN+rVV10's structures, and not those methods' own minima or saddles. RPBE has no dispersion term, so can put a state that dispersion binds, as it does a large adsorbed molecule, far too high.", "search": "Paths were searched with the potential PET-MAD (PET-MAD-S 1.6, learned from r²SCAN without spin), with D3(BJ) added. From 1 choice of reacting atoms it relaxed 112 poses with the bonds half made, tried to climb from 16 of them to saddles, and drove the bonds from 10 other starts, and found 26 paths, repeats included. 4 of the lowest paths were then tried in DFT. The record gives one that runs downhill from the gas if there is one, and otherwise the lowest, preferring those without side reactions. Each saddle has a negative curvature in DFT, and was followed down on both sides. A lower path, or another reaction altogether, may exist. Any barrier between the gas and the path's start wasn't searched for in DFT. Beside those counts, a second search from 40 new starts, with another learned potential, offered DFT two further paths. The path that is given came from it. The lowest product was also sought by a second search, from new starts.", "clusters": "A value “on a cluster” is the slab's in ωB97M-V, plus the named method's less ωB97M-V's on H13FOSi5, which is cut from each structure around the reacting atoms, with H on its 9 cut bonds. A gas is its own cluster. Those runs are the DFT code's, all-electron and scalar-relativistic, with the functionals in x2c-TZVPPall with added diffuse functions, and with no counterpoise correction. CCSD(T) is on restricted Hartree–Fock orbitals, with a frozen core and frozen natural orbitals, in x2c-TZVPPall, and MP2 adds the step to x2c-QZVPPall with diffuse functions, without extrapolating. Whatever the cluster leaves out, such as most of a molecule's binding by dispersion, stays the hybrid's. As a test of the cut, the change from r²SCAN+rVV10 to ωB97M-V in the barrier differs by 0.01 eV between cluster and slab, or 1% of that value.", "zero_point_terms": "They are harmonic, from the vibrations of 11 atoms at and around the reacting bonds, with all the others held.", "warnings": "The optimiser's points go through the program's interface for dynamics, which can warn of a trajectory's energy whenever the search jumps to an unrelated structure. A real change of electronic state at a given structure shows against its single point, and is then listed as a doubt."}, "known_errors": ["Where 17 saddles from the same search were set against experiments, mostly for small molecules on silicon and metals, r²SCAN+rVV10's energy from the gas was off by 0.38 eV on average (70% of their mean size), and too low in 16. Against seven measured activation energies of eliminations from silanes, halodisilanes and germanes in the gas, r²SCAN+rVV10 with zero-point terms was off by 0.18 eV on average (8%), and missed our mark on the changes between like reactions (0.28 eV off, or about 100% of their mean size). On those molecules ωB97M-V (7%) and CCSD(T) (5%) met our marks. The highest step of one atom's removal didn't predict the measured activation energies of eight whole etches of Si and SiO₂, and missed our mark. Three of those, all by halogens or their atoms, had a stage for which no path to a stable product was found, and the other five were off by 0.8 eV on average (about 80%).", "In a random 44 steps with a whole barrier, a harder search from another seed moved that by a mean 0.04 eV (3%), and lowered no highest saddle by over 0.05 eV, but in two it found only a barrier 0.3 or 0.5 eV (5 or 48%) higher. Of eight with a partial or stray path, it lowered one by 1.05 eV (75% of those barriers' mean). Of 11 with no barrier, it gave a saddle in one. ", "Energies are electronic ones, extrapolated to no smearing, with no zero-point, thermal or entropy terms and no spin–orbit coupling. They hold for this slab and coverage, and the slab's size wasn't varied for this case."], "reacting_bonds": {"mechanism_searched": "The reacting Si atom gains F, and the Si atom from which it parts gains H.", "site_and_mechanism": "directly", "bonds_to_form": ["Si72–F77", "Si46–H78"], "bonds_to_break": ["F77–H78", "Si72–Si46"]}, "outcome": "One saddle was found on the path.", "values": [{"quantity": "barrier", "definition": "The energy of the saddle less that of the path's start.", "eV": {"r²SCAN+rVV10": 1.49, "CCSD(T) on a cluster": 1.82, "HSE06-D3(BJ)": 1.65, "rev-vdW-DF2": 1.5, "RPBE": 1.62, "ωB97M-V": 1.68}, "agreement": "The slab's 4 methods with dispersion span 0.19 eV, or 13% of r²SCAN+rVV10's value.", "zero_point_term_to_add_eV": {"r²SCAN+rVV10": -0.12}}, {"quantity": "saddle's energy from the gas", "definition": "The energy of the saddle less that of the reactants apart. It's negative where the saddle lies below the gas's level.", "eV": {"r²SCAN+rVV10": 1.06, "CCSD(T) on a cluster": 1.43, "HSE06-D3(BJ)": 1.25, "rev-vdW-DF2": 1.1, "RPBE": 1.42, "ωB97M-V": 1.28}, "agreement": "The slab's 4 methods with dispersion agree on the sign, and span 0.22 eV, or 21% of r²SCAN+rVV10's value. RPBE, without dispersion, has the same sign as r²SCAN+rVV10.", "zero_point_term_to_add_eV": {"r²SCAN+rVV10": -0.03}}, {"quantity": "reverse barrier", "definition": "The energy of the saddle less that of the path's end.", "eV": {"r²SCAN+rVV10": 2.54, "CCSD(T) on a cluster": 2.92, "HSE06-D3(BJ)": 2.51, "rev-vdW-DF2": 2.46, "RPBE": 2.7, "ωB97M-V": 2.8}, "agreement": "The slab's 4 methods with dispersion span 0.34 eV, or 13% of r²SCAN+rVV10's value.", "zero_point_term_to_add_eV": {"r²SCAN+rVV10": -0.07}}, {"quantity": "adsorption energy", "definition": "The energy of the path's start less that of the reactants apart. It's negative where the gas binds, before it reacts. Only places near the reacting sites were searched.", "eV": {"r²SCAN+rVV10": -0.43, "CCSD(T) on a cluster": -0.38, "HSE06-D3(BJ)": -0.4, "rev-vdW-DF2": -0.4, "RPBE": -0.2, "ωB97M-V": -0.4}, "agreement": "The slab's 4 methods with dispersion agree on the sign, and span 0.03 eV, or 7% of r²SCAN+rVV10's value. RPBE, without dispersion, has the same sign as r²SCAN+rVV10.", "zero_point_term_to_add_eV": {"r²SCAN+rVV10": 0.08}}, {"quantity": "reaction energy", "definition": "The energy of the products apart less that of the reactants apart. It's negative where the step releases energy. The surface after was relaxed from this path's end, and may not be in its lowest form.", "eV": {"r²SCAN+rVV10": -1.3, "CCSD(T) on a cluster": -1.29, "HSE06-D3(BJ)": -1.01, "rev-vdW-DF2": -1.18, "RPBE": -1.38, "ωB97M-V": -1.31}, "agreement": "The slab's 4 methods with dispersion agree on the sign, and span 0.30 eV, or 23% of r²SCAN+rVV10's value. RPBE, without dispersion, has the same sign as r²SCAN+rVV10.", "zero_point_term_to_add_eV": {"r²SCAN+rVV10": 0.02}}, {"quantity": "reaction energy before anything leaves", "definition": "The energy of the path's end less that of the reactants apart.", "eV": {"r²SCAN+rVV10": -1.48, "CCSD(T) on a cluster": -1.49, "HSE06-D3(BJ)": -1.26, "rev-vdW-DF2": -1.36, "RPBE": -1.28, "ωB97M-V": -1.52}, "agreement": "The slab's 4 methods with dispersion agree on the sign, and span 0.26 eV, or 18% of r²SCAN+rVV10's value. RPBE, without dispersion, has the same sign as r²SCAN+rVV10.", "zero_point_term_to_add_eV": {"r²SCAN+rVV10": 0.03}}, {"quantity": "desorption energy of what leaves", "definition": "The energy of the products apart less that of the path's end. It includes the surface's relaxation afterwards, and no barrier to it was searched for.", "eV": {"r²SCAN+rVV10": 0.18, "CCSD(T) on a cluster": 0.21, "HSE06-D3(BJ)": 0.25, "rev-vdW-DF2": 0.18, "RPBE": -0.1, "ωB97M-V": 0.21}, "agreement": "The slab's 4 methods with dispersion agree on the sign, and span 0.07 eV, or 39% of r²SCAN+rVV10's value. RPBE, without dispersion, has the opposite sign to r²SCAN+rVV10.", "zero_point_term_to_add_eV": {"r²SCAN+rVV10": -0.02}}], "rate_constants": {"about": "log₁₀ of rates in s⁻¹ over one saddle at one site, by harmonic transition-state theory. Each takes its method's energies, and r²SCAN+rVV10's quantum vibrations of the atoms that the zero-point terms cover, with those under 50 cm⁻¹ raised to that. The spread is that of the methods with dispersion. It isn't the whole error, since tunnelling, other paths, anharmonic motion and the other atoms' entropy are left out. None is given where a barrier is too low for the theory, or from a molecule that the method binds by under 3kT. They haven't been checked against measurements, and aren't rates of growth or etching.", "tables": [{"of": "From the gas over the saddle. It's for a free site and an ideal gas at 1 Torr, and holds while adsorbed molecules mostly desorb again. None is given where they would mostly fill the site.", "rates": [{"celsius": 25, "log10_per_second": {"r²SCAN+rVV10": -14.5, "CCSD(T) on a cluster": -20.8, "HSE06-D3(BJ)": -17.7, "rev-vdW-DF2": -15.2, "RPBE": -20.5, "ωB97M-V": -18.2}, "spread_in_decades": 6.3}, {"celsius": 250, "log10_per_second": {"r²SCAN+rVV10": -7.2, "CCSD(T) on a cluster": -10.8, "HSE06-D3(BJ)": -9.1, "rev-vdW-DF2": -7.6, "RPBE": -10.7, "ωB97M-V": -9.4}, "spread_in_decades": 3.6}, {"celsius": 600, "log10_per_second": {"r²SCAN+rVV10": -3.3, "CCSD(T) on a cluster": -5.4, "HSE06-D3(BJ)": -4.4, "rev-vdW-DF2": -3.5, "RPBE": -5.3, "ωB97M-V": -4.6}, "spread_in_decades": 2.1}]}, {"of": "From the path's start over the saddle. The molecule can desorb instead, so this doesn't rank gases by how readily they react.", "rates": [{"celsius": 25, "log10_per_second": {"r²SCAN+rVV10": -11.2, "CCSD(T) on a cluster": -16.8, "HSE06-D3(BJ)": -14.0, "rev-vdW-DF2": -11.4, "RPBE": -13.4, "ωB97M-V": -14.5}, "spread_in_decades": 5.6}, {"celsius": 250, "log10_per_second": {"r²SCAN+rVV10": -1.3, "CCSD(T) on a cluster": -4.5, "HSE06-D3(BJ)": -2.9, "rev-vdW-DF2": -1.4, "RPBE": null, "ωB97M-V": -3.2}, "spread_in_decades": 3.2}, {"celsius": 600, "log10_per_second": {"r²SCAN+rVV10": 4.0, "CCSD(T) on a cluster": 2.1, "HSE06-D3(BJ)": 3.0, "rev-vdW-DF2": 3.9, "RPBE": null, "ωB97M-V": 2.9}, "spread_in_decades": 1.9}]}, {"of": "Backwards from the path's end over the saddle. The molecule can desorb instead, so this doesn't rank gases by how readily they react.", "rates": [{"celsius": 25, "log10_per_second": {"r²SCAN+rVV10": -30.2, "CCSD(T) on a cluster": -36.6, "HSE06-D3(BJ)": -29.6, "rev-vdW-DF2": -28.8, "RPBE": null, "ωB97M-V": -34.6}, "spread_in_decades": 7.8}, {"celsius": 250, "log10_per_second": {"r²SCAN+rVV10": -12.2, "CCSD(T) on a cluster": -15.9, "HSE06-D3(BJ)": -11.9, "rev-vdW-DF2": -11.4, "RPBE": null, "ωB97M-V": -14.7}, "spread_in_decades": 4.5}, {"celsius": 600, "log10_per_second": {"r²SCAN+rVV10": null, "CCSD(T) on a cluster": null, "HSE06-D3(BJ)": -2.4, "rev-vdW-DF2": null, "RPBE": null, "ωB97M-V": null}}]}]}, "notes": ["A separate search over sites and conformers found no product of this equation alone that lies more than 0.05 eV below this path's."], "states": {"about": "All of these are r²SCAN+rVV10's, unless a key names another method. An atom's number is its place in the cell, and a bonded neighbour is any atom within about 1.3 times the sum of the covalent radii, which at a saddle can be a mere contact. Energies count from the surface before the step, with any arriving gas far away. An imaginary wavenumber is from DFT's curvature along a direction that the optimiser's model gave, so its size is a lower limit. Stiff vibrations are the harmonic ones above 1300 cm⁻¹, of the atoms around the reacting bonds alone. Bader's charges are left out where their basins were doubtful, and on a slab with covalent bonds between like atoms, where their signs can mislead. Löwdin's are on another scale, and are too positive by the electrons that their orbitals miss, as their mean shows. A slab's gap and edges are those of the whole thin slab at its k-points, surface states and underside included, so they aren't the material's own. Those points omit Γ, so they can overstate even the slab's gap, and serve only to compare states. Where a molecule has no bound empty level, its LUMO is a state of its box. The dipole is the whole cell's, and is positive where its positive end is on top.", "in_order": [{"state": "the surface before the step", "is": "a minimum", "lengths_Å": {"Si72–Si46": 2.35}, "stiff_vibrations_per_cm": [2175, 2223, 3802], "bonded_neighbours_Å": {"Si46": "Si37 2.35, Si43 2.35, Si72 2.35, Si45 2.35", "Si72": "H73 1.48, H74 1.49, O75 1.65, Si46 2.35"}, "loewdin_charges_e": {"Si46": -0.04, "Si72": 0.87, "mean of all atoms": 0.04}, "gap_eV": {"r²SCAN+rVV10": 1.42, "HSE06-D3(BJ)": 1.85}, "band_edges_from_the_vacuum_eV": {"r²SCAN+rVV10": {"highest_filled": -5.24, "lowest_empty": -3.81}, "HSE06-D3(BJ)": {"highest_filled": -5.49, "lowest_empty": -3.64}}, "dipole_e_Å": -0.12}, {"state": "the arriving gas", "is": "a molecule of HF", "lengths_Å": {"F77–H78": 0.92}, "stiff_vibrations_per_cm": [4095], "bonded_neighbours_Å": {"F77": "H78 0.92", "H78": "F77 0.92"}, "loewdin_charges_e": {"F77": -0.46, "H78": 0.53, "mean of all atoms": 0.04}, "homo_lumo_gap_eV": {"r²SCAN+rVV10": 9.73, "HSE06-D3(BJ)": 10.74}}, {"state": "the path's start", "is": "a minimum", "energy_eV": -0.43, "lengths_Å": {"Si72–F77": 3.59, "Si46–H78": 4.15, "F77–H78": 0.94, "Si72–Si46": 2.34}, "stiff_vibrations_per_cm": [2198, 2237, 3543, 3818], "bonded_neighbours_Å": {"Si46": "Si72 2.34, Si45 2.35, Si43 2.35, Si37 2.35", "Si72": "H73 1.48, H74 1.49, O75 1.67, Si46 2.34", "F77": "H78 0.94", "H78": "F77 0.94"}, "loewdin_charges_e": {"Si46": -0.04, "Si72": 0.84, "F77": -0.49, "H78": 0.47, "mean of all atoms": 0.04}, "gap_eV": {"r²SCAN+rVV10": 1.42, "HSE06-D3(BJ)": 1.85}, "dipole_e_Å": -0.2}, {"state": "the saddle", "is": "a saddle", "energy_eV": 1.06, "lengths_Å": {"Si72–F77": 1.93, "Si46–H78": 1.82, "F77–H78": 1.17, "Si72–Si46": 2.58}, "angles_deg": {"H78–F77–Si72": 68, "Si46–Si72–F77": 81, "F77–H78–Si46": 165, "Si72–Si46–H78": 45}, "imaginary_wavenumber_per_cm": 962, "stiff_vibrations_per_cm": [1459, 2061, 2242, 3844], "bonded_neighbours_Å": {"Si46": "H78 1.82, Si45 2.35, Si43 2.35, Si37 2.36, Si72 2.58", "Si72": "H73 1.48, H74 1.51, H78 1.84, O75 1.64, F77 1.93, Si46 2.58", "F77": "H78 1.17, Si72 1.93", "H78": "F77 1.17, Si46 1.82, Si72 1.84"}, "loewdin_charges_e": {"Si46": -0.04, "Si72": 1.13, "F77": -0.45, "H78": 0.28, "mean of all atoms": 0.04}, "gap_eV": {"r²SCAN+rVV10": 1.43, "HSE06-D3(BJ)": 1.85}, "dipole_e_Å": -0.18}, {"state": "the path's end", "is": "a minimum", "energy_eV": -1.48, "lengths_Å": {"Si72–F77": 1.6, "Si46–H78": 1.49, "F77–H78": 2.77, "Si72–Si46": 4.63}, "stiff_vibrations_per_cm": [2169, 2239, 2288, 3857], "bonded_neighbours_Å": {"Si46": "H78 1.49, Si37 2.35, Si43 2.35, Si45 2.35", "Si72": "H73 1.47, H74 1.48, F77 1.60, O75 1.63", "F77": "Si72 1.60", "H78": "Si46 1.49"}, "loewdin_charges_e": {"Si46": 0.16, "Si72": 1.41, "F77": -0.5, "H78": -0.05, "mean of all atoms": 0.04}, "gap_eV": {"r²SCAN+rVV10": 1.42, "HSE06-D3(BJ)": 1.85}, "dipole_e_Å": -0.13}, {"state": "the surface after the step", "is": "a minimum", "lengths_Å": {"Si46–H78": 1.5}, "stiff_vibrations_per_cm": [2146], "bonded_neighbours_Å": {"Si46": "H78 1.50, Si37 2.35, Si45 2.35, Si43 2.35", "H78": "Si46 1.50"}, "loewdin_charges_e": {"Si46": 0.15, "H78": -0.05, "mean of all atoms": 0.04}, "gap_eV": {"r²SCAN+rVV10": 1.42, "HSE06-D3(BJ)": 1.85}, "band_edges_from_the_vacuum_eV": {"r²SCAN+rVV10": {"highest_filled": -5.04, "lowest_empty": -3.62}, "HSE06-D3(BJ)": {"highest_filled": -5.27, "lowest_empty": -3.43}}, "dipole_e_Å": 0.0}, {"state": "the leaving gas", "is": "a molecule of SiH₃OF", "lengths_Å": {"Si72–F77": 1.59}, "stiff_vibrations_per_cm": [2244, 2288, 3887], "bonded_neighbours_Å": {"Si72": "H73 1.47, H74 1.48, F77 1.59, O75 1.63", "F77": "Si72 1.59"}, "loewdin_charges_e": {"Si72": 1.44, "F77": -0.5, "mean of all atoms": 0.06}, "homo_lumo_gap_eV": {"r²SCAN+rVV10": 7.79, "HSE06-D3(BJ)": 8.28}}]}, "structures": {"about": "Positions in Å of the reacting groups and the atoms that hold them, with the vacuum along +z. The minima and saddles are r²SCAN+rVV10's. The slab is periodic in its plane, so two bonded atoms may be printed a cell apart.", "the path's start": "Si37 5.77 5.55 13.79; Si43 1.92 5.55 13.76; Si45 3.84 2.22 13.76; Si46 3.84 4.44 14.53; Si72 3.78 4.42 16.87; H73 3.52 5.77 17.42; H74 2.74 3.47 17.35; O75 5.27 4.00 17.52; H76 5.66 3.17 17.23; F77 6.83 6.07 17.81; H78 6.31 5.28 17.76", "the saddle": "Si37 5.77 5.55 13.74; Si43 1.91 5.56 13.79; Si45 3.85 2.21 13.78; Si46 3.85 4.44 14.53; Si72 3.21 4.04 16.99; H73 2.58 5.17 17.70; H74 2.05 3.42 16.25; O75 3.79 2.76 17.83; H76 3.27 1.96 17.72; F77 4.91 4.89 17.27; H78 4.63 4.82 16.13", "the path's end": "Si37 5.77 5.55 13.76; Si43 1.92 5.55 13.76; Si45 3.85 2.22 13.79; Si46 3.84 4.45 14.54; Si72 2.68 2.39 18.52; H73 3.00 2.97 19.84; H74 1.78 3.23 17.71; O75 2.06 0.91 18.81; H76 1.69 0.42 18.08; F77 4.04 2.28 17.69; H78 3.85 4.48 16.03"}, "run_times": ["relaxations with the learned potential PET-MAD and D3(BJ) (76 atoms): 63 s on 8 vCPUs (AMD EPYC).", "r²SCAN+rVV10 relaxation, with the learned potential PET-MAD choosing the steps, 13 runs (72 to 78 atoms): 22 to 122 s each on 16 vCPUs (AMD EPYC, Intel Xeon).", "r²SCAN+rVV10 single point, with a search for lower electronic states, 16 runs (72 to 78 atoms): 43 to 144 s each on 16 vCPUs (AMD EPYC, Intel Xeon, Intel Xeon 6975P-C).", "search for the step's paths with the learned potential PET-MAD and D3(BJ) (78 atoms): 1,052 s on 16 vCPUs (AMD EPYC).", "starts for a second search with the learned potential PET-MAD and D3(BJ) (78 atoms): 196 s on 8 vCPUs (AMD EPYC).", "searches for saddles and their ends with a learned potential, and not DFT (78 atoms): 48 s on one shared H100.", "single points on a second search's paths with the learned potential PET-MAD and D3(BJ) (78 atoms): 71 s on 4 vCPUs (Intel Xeon).", "r²SCAN+rVV10 relaxation of a molecule in the DFT code, with the learned potential PET-MAD choosing the steps, 3 runs (2 to 6 atoms): 11 to 30 s each on 8 vCPUs (AMD EPYC).", "r²SCAN+rVV10 single point of a molecule in the DFT code, with a search for lower electronic states, 3 runs (2 to 6 atoms): 17 to 41 s each on 8 vCPUs (AMD EPYC).", "r²SCAN+rVV10 search for saddles and their ends in the DFT code, with the learned potential PET-MAD choosing the steps (78 atoms): 850 s on 16 vCPUs (Intel Xeon).", "search for the lowest product with the learned potential PET-MAD and D3(BJ) (78 atoms): 67 s on 16 vCPUs (AMD EPYC).", "first guesses at the step's saddles with the learned potential PET-MAD and D3(BJ) (78 atoms): 272 s on 16 vCPUs (AMD EPYC).", "relaxations with a learned potential, and not DFT (72 atoms): 13 s on one shared H100.", "checks of the proposed structures with the learned potential PET-MAD and D3(BJ) (78 atoms): 37 s on 8 vCPUs (AMD EPYC).", "rev-vdW-DF2 single point of a molecule in the DFT code, with a search for lower electronic states, 2 runs (2 to 6 atoms): 9 to 39 s each on 8 vCPUs (AMD EPYC).", "RPBE single point of a molecule in the DFT code, with a search for lower electronic states, 2 runs (2 to 6 atoms): 6 to 23 s each on 8 vCPUs (AMD EPYC).", "HSE06-D3(BJ) single point of a molecule in the DFT code, with a search for lower electronic states, 2 runs (2 to 6 atoms): 12 to 36 s each on 8 vCPUs (AMD EPYC).", "ωB97M-V single point of a molecule in the DFT code, with a search for lower electronic states, 2 runs (2 to 6 atoms): 30 to 55 s each on 8 vCPUs (AMD EPYC).", "rev-vdW-DF2 single point, with a search for lower electronic states (76 atoms): 54 s on 16 vCPUs (Intel Xeon).", "RPBE single point, with a search for lower electronic states (76 atoms): 40 s on 16 vCPUs (AMD EPYC).", "HSE06-D3(BJ) single point, with a search for lower electronic states (76 atoms): 14 s on one H200.", "ωB97M-V single point, with a search for lower electronic states (76 atoms): 36 s on one H200.", "rev-vdW-DF2 single points on 4 structures in the DFT code, with a search for lower electronic states (78 atoms): 153 s on 16 vCPUs (AMD EPYC).", "RPBE single points on 4 structures in the DFT code, with a search for lower electronic states (78 atoms): 116 s on 16 vCPUs (AMD EPYC).", "HSE06-D3(BJ) single points on 4 structures in the DFT code, with a search for lower electronic states (78 atoms): 52 s on one H200.", "ωB97M-V single points on 4 structures in the DFT code, with a search for lower electronic states (78 atoms): 161 s on one H200.", "r²SCAN+rVV10 force constants by finite differences in the DFT code, 5 runs (72 to 78 atoms): 294 to 590 s each on 16 vCPUs (AMD EPYC, Intel Xeon).", "r²SCAN+rVV10 force constants by finite differences in the DFT code, 2 runs (2 to 6 atoms): 25 to 112 s each on 8 vCPUs (AMD EPYC).", "single points of a molecule or a capped cluster in HSE06-D3(BJ), ωB97M-V, r²SCAN+rVV10, in a triple-zeta basis, in the DFT code, 7 runs (2 to 20 atoms): 3 to 15 s each on 8 vCPUs (AMD EPYC).", "CCSD(T) of a molecule or a capped cluster in a triple-zeta basis, with MP2 in a quadruple-zeta one, in the DFT code, 4 runs (18 to 20 atoms): 49 to 61 s each on 16 vCPUs (AMD EPYC).", "CCSD(T) of a molecule or a capped cluster in a triple-zeta basis, with MP2 in a quadruple-zeta one, in the DFT code, 3 runs (2 to 14 atoms): 4 to 37 s each on 8 vCPUs (AMD EPYC)."]}